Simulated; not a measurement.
{"formula": "CaSb2O6", "space_group": "P-31m", "property": "orbital make-up of the electronic states", "method": {"name": "r²SCAN, with Löwdin's projections of the states", "program": "our DFT code", "known_error": "In our tests on 61 crystals, our DFT code and VASP agreed within 0.05 eV on a centre and 1 point on a share nine times in ten, but another choice of orbitals often changes a share by 10 to 60% of itself, and typically moves a centre by 0.1 eV, or by 0.3 for an early metal's d and 0.7 for a metal's p."}, "notes": ["Our DFT code projects the states on free atoms' orbitals, made orthogonal by Löwdin's method, and our own script averages over energy, so counts and shares are approximate.", "A shell's centre is the mean energy of the middle 80% of its filled states, over all its element's atoms, and its marks are the means around their 10% and 90% points. Its count includes its share of the bonds, so a formally empty shell has one too.", "What a shell has below the lowest energy that is counted, as in the 2s bands of N, O and F, is left out, so its count can be short.", "Energies are from the valence-band top, and states are counted down to −12 eV, or −17 for Sb 5s. A shell may have gaps between its marks, so its centre is a mean and needn't be a level. Weight in a distant band can pull a mark far out, and the centre too.", "The shares of the highest filled and the lowest empty state are means over any states that are degenerate with them. Those within 0.3 eV can differ, since a flatter band nearby can outweigh that state.", "The empty d shell of Ca is projected on for the shares, and not for the counts.", "The d shell of Ca is wide enough to take in part of the neighbours' states, so its weight in the filled states can be too high.", "These states are calculated without spin–orbit coupling, which would split Sb 5p.", "The remaining notes are on the crystal's structure and ground state.", "The gap in r²SCAN is typically 20 to 30% too narrow, by our tests."], "caution": "Some of these results are doubtful; see the notes after them.", "values": {"filled_shells": {"Sb 5s": {"electrons_per_atom": 0.7, "centre_eV": -7.39, "lower_mark_eV": -8.5, "upper_mark_eV": -6.1}, "Sb 5p": {"electrons_per_atom": 1.1, "centre_eV": -4.0, "lower_mark_eV": -4.9, "upper_mark_eV": -2.4}, "O 2p": {"electrons_per_atom": 5.1, "centre_eV": -1.88, "lower_mark_eV": -5.1, "upper_mark_eV": -0.3}}, "shares_within_0.3_eV_of_the_valence_band_top_percent": {"O 2p": 98, "Ca 3d": 1, "the rest": 1}, "shares_within_0.3_eV_of_the_conduction_band_bottom_percent": {"Sb 5s": 31, "O 2p": 25, "the rest": 43}, "shares_of_the_highest_filled_state_percent": {"O 2p": 98, "Ca 3d": 1, "the rest": 1}, "shares_of_the_lowest_empty_state_percent": {"Sb 5s": 30, "O 2p": 22, "the rest": 48}}, "structure": {"cell": {"a": 5.257, "c": 5.031}, "sites": [["Ca", "1a", 0, 0, 0], ["Sb", "2d", "1/3", "2/3", 0.5], ["O", "6k", 0.3682, 0, 0.2832]], "relaxed_in": "r²SCAN", "starting_structure": "a measured one from the Crystallography Open Database"}, "ground_state": {"method": "r²SCAN", "program": "our DFT code", "energy_above_hull_meV_per_atom": 0, "magnetic_order": "none"}, "notes_on_the_results": {"notes": ["The rest of the states lies in shells that aren't named, such as most elements' outer s, or in no orbital, as between the atoms. At the conduction-band bottom it is so large that the named shells are a poor description. Most metals' empty p shells aren't projected on, so their neighbours' counts and shares take in part of that weight."]}, "run_times": {"this_property": ["Our DFT code, r²SCAN single point with density of states, 2 runs (9 atoms, 180 k-points, 1,584-point k-mesh for the density of states): 5 s each on 16 vCPUs (AMD EPYC).", "Of these, the runs added for the analysis of the shells used 80 vCPU-seconds.", "Of these, the runs added for the analysis of the band edges used 80 vCPU-seconds."]}}